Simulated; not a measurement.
{"formula": "ScHfCo", "space_group": "C2/m", "property": "magnetocrystalline anisotropy and orbital moments", "method": {"name": "r²SCAN with spin–orbit coupling, in the projected form, by second variation, summed by tetrahedra", "program": "dft", "known_error": "On 20 ferromagnetic metals in our tests, given their measured structures and orders, it had the measured easy direction for 16 and the anisotropy constant within a factor of two for 10, but another order can reverse its sign. r²SCAN has no unique form for spins that can tilt. On 60 random magnets with small cells, in the DFT code but with smearing, older PAW data and coarser k-meshes, the spin–orbit part in its multicollinear form, which we trust less, differed from the projected form's by a median of 21%, and had the other sign for 6. In the projected form, second variation came within 10% of self-consistent runs for 56 of the 58 of those that had both."}, "notes": ["In the calculated order, spins are opposed in all of the Co–Co pairs at 2.73 Å and in none at 3.28 Å. The real crystal's pattern can be another.", "With so heavy an element, second variation can be a third off a self-consistent result.", "The anisotropy is for 0 K, and includes the dipolar energy. We haven't tested the orbital moments against measurements.", "The remaining notes are on the crystal's structure and ground state.", "r²SCAN puts the magnetic metals Cr, Fe and Co too low in energy beside many of their compounds, so one that has been made can seem unstable, most of all where that element is among its competing phases.", "r²SCAN can give a metal moments that are too large, or that the real one lacks, and can choose the wrong order."], "values": {"anisotropy_constant_MJ_per_m3": 0.74, "anisotropy_energy_meV_per_magnetic_atom": 0.26, "easy_axis": "[0.14 0 1]", "hard_axis": "[1 0 0.61]", "direction_is_clear_of_the_k_point_error": true, "orbital_moments_μB": {"spins along [0.14 0 1]": {"Sc": 0.008, "Hf": -0.018, "Co": 0.044}, "spins along b": {"Sc": -0.003, "Hf": -0.007, "Co": 0.04}}}, "structure": {"cell": {"a": 11.308, "b": 3.281, "c": 7.315, "beta": 124.47}, "sites": [["Sc", "4i", 0.0908, 0, 0.3839], ["Hf", "4i", 0.3393, 0, 0.9337], ["Co", "4i", 0.3683, 0, 0.3036]], "relaxed_in": "r²SCAN", "starting_structure": "a calculated one from the Alexandria database"}, "ground_state": {"method": "r²SCAN", "program": "dft", "energy_above_hull_meV_per_atom": 112, "magnetic_order": "antiferromagnetic"}, "notes_on_the_results": {"notes": ["Spin–orbit coupling is added to the collinear state by second variation. In r²SCAN the spin moments within atomic spheres are Sc ±0.11, Hf ±0.09, Co ±0.96 μB.", "The easiest direction is [0.14 0 1]. Spins along b cost 0.257 meV per magnetic atom more, and along [1 0 0.61], the hardest, 0.693. The barrier between the first two is K = 0.74 MJ/m³, to within about 0.04 from the k-points and how they are summed.", "In meV per magnetic atom, the energy along b less that along [0.14 0 1] is made of +0.231 from spin–orbit coupling in second variation with smearing, +0.029 from removing the smearing and −0.003 from the dipolar fields between the atoms (without a sample's shape). Half the change in each element's spin–orbit energy is Sc −0.008, Hf +0.272, Co −0.019. That splits what two elements cause together equally between them, and would add up to the first part if second order were exact.", "Orbital moments are means over a site's atoms, projected on orthogonalised (Löwdin) atomic orbitals, in second variation, and positive where parallel to the atom's spin.", "The dipolar part is summed over the spin density of the run without spin–orbit coupling. It leaves out each atom's field on itself, taking an atom to be all the points that lie nearest to it. With touching spheres as the atoms, it would be −0.002 meV per magnetic atom, in place of −0.003.", "In its projected form, r²SCAN sees the spin density only along the direction that is being tested, so a tilt of the spins away from that direction has no exchange field.", "The finest k-mesh has 1,800 points. The directions' energies are summed on it by tetrahedra, which have no smearing but converge more slowly with the k-mesh. The density, the spin and orbital moments and the elements' shares have a Gaussian smearing of 0.1 eV. The PAW data and the cutoff, of 561 eV, are the defaults of the DFT code."]}, "run_times": {"this_property": ["r²SCAN single point (12 atoms, 225 k-points, spin-polarised): 69 s on 8 vCPUs (Intel Xeon).", "NumPy and SciPy, dipolar sum over the spin density: 6 s on 8 vCPUs (Intel Xeon).", "r²SCAN single point with force-theorem magnetic anisotropy, continued from the converged state (12 atoms, 225 k-points, 1,800-point k-mesh for the non-self-consistent bands, spin-polarised): 8.9 min on 8 vCPUs (Intel Xeon).", "Together these used 81 vCPU-minutes."]}}